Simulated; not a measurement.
{"formula": "Ta", "space_group": "P4_2/mnm", "property": "phonon spectrum", "method": {"name": "harmonic phonons by finite displacements in r²SCAN", "program": "The DFT code for the forces and phonopy 4.13 for the interpolation, with our own scripts for the force constants and sums", "known_error": "In our tests on crystals that r²SCAN makes metals without moments, the entropy at 298 K was typically 2% from the measured one and at worst 13% too low (13 crystals), the highest optical frequency at Γ, without any longitudinal shift, typically 4% and at worst 14% (14), and the zone's boundary wasn't tested."}, "notes": ["The force constants are from frozen waves at 6 distinct wavevectors, on a superlattice that is at least 10 Å across.", "The electrons are smeared by 0.15 eV, which weakens any anomaly that comes from the Fermi surface.", "The sums over the modes are given whether or not the crystal survives to each temperature, and leave out anharmonicity, thermal expansion and the electrons' part.", "The k-points can move a metal's low modes far: in our tests a denser mesh raised one by half in one metal, and made a large imaginary one real in another.", "An instability that the Fermi surface causes between the calculated wavevectors could be missed, as could a weak one to a uniform strain.", "The Debye temperature is that of a Debye spectrum with the same mean frequency, and can lie far from the usual one, which rests on the sound waves.", "The dispersion's lines are in the reciprocal axes of the conventional cell, and run from Γ up to the wave that doubles the primitive cell. A point with * is interpolated, which is least sure for the lowest branches, and can make a real mode imaginary.", "The values leave out spin–orbit coupling."], "caution": "Some of these results are doubtful; see the notes after them.", "values": {"has_imaginary_modes": null, "highest_frequency_cm-1": 235, "optical_frequencies_at_gamma_cm-1": [5, 52, 55, 59, 59, 60, 67, 67, 70, 76, 76, 77, 80, 80, 85, 90, 90, 90, 95, 96, 96, 96, 99, 99, 99, 102, 106, 110, 110, 112, 113, 116, 117, 117, 120, 122, 122, 122, 125, 125, 128, 128, 128, 128, 131, 133, 134, 134, 134, 141, 141, 143, 144, 144, 144, 149, 149, 152, 152, 153, 153, 155, 155, 155, 156, 157, 159, 161, 161, 161, 166, 168, 168, 169, 172, 185, 185, 191, 192, 194, 196, 209, 209, 231, 233, 234, 234], "frequencies_at_zone_boundary_cm-1": {"X": [22, 22, 35, 35, 42, 42, 65, 65, 66, 66, 70, 70, 72, 72, 74, 74, 80, 80, 91, 91, 93, 93, 96, 96, 96, 96, 99, 99, 102, 102, 110, 110, 114, 114, 118, 118, 118, 118, 118, 118, 122, 122, 126, 126, 127, 127, 130, 130, 132, 132, 138, 138, 139, 139, 142, 142, 148, 148, 149, 149, 150, 150, 152, 152, 156, 156, 157, 157, 159, 159, 160, 160, 161, 161, 169, 169, 180, 180, 182, 182, 191, 191, 193, 193, 209, 209, 231, 231, 234, 234], "M": [36, 36, 39, 39, 50, 50, 50, 50, 52, 52, 74, 74, 80, 80, 86, 86, 86, 86, 89, 89, 92, 92, 94, 94, 96, 96, 96, 96, 103, 103, 114, 114, 114, 114, 115, 115, 117, 117, 117, 117, 120, 120, 121, 121, 125, 125, 127, 127, 128, 128, 138, 138, 139, 139, 141, 141, 146, 146, 149, 149, 150, 150, 156, 156, 158, 158, 158, 158, 160, 160, 162, 162, 165, 165, 169, 169, 176, 176, 187, 187, 188, 188, 190, 190, 209, 209, 231, 231, 235, 235], "Z": [48, 48, 56, 56, 77, 77, 79, 79, 83, 83, 90, 90, 96, 96, 97, 97, 99, 99, 102, 102, 104, 104, 105, 105, 105, 105, 105, 105, 108, 108, 109, 109, 110, 110, 112, 112, 115, 115, 116, 116, 118, 118, 119, 119, 120, 120, 124, 124, 126, 126, 129, 129, 134, 134, 140, 140, 140, 140, 141, 141, 148, 148, 150, 150, 159, 159, 161, 161, 163, 163, 166, 166, 170, 170, 173, 173, 175, 175, 186, 186, 188, 188, 192, 192, 194, 194, 194, 194, 209, 209], "R": [55, 55, 67, 67, 71, 71, 75, 75, 83, 83, 88, 88, 92, 92, 92, 92, 99, 99, 99, 99, 102, 102, 105, 105, 108, 108, 108, 108, 108, 108, 112, 112, 112, 112, 114, 114, 114, 114, 117, 117, 118, 118, 120, 120, 122, 122, 123, 123, 127, 127, 128, 128, 133, 133, 138, 138, 139, 139, 140, 140, 151, 151, 152, 152, 159, 159, 160, 160, 162, 162, 164, 164, 168, 168, 173, 173, 180, 180, 186, 186, 188, 188, 189, 189, 193, 193, 195, 195, 209, 209], "A": [62, 62, 70, 70, 72, 72, 76, 76, 85, 85, 86, 86, 86, 86, 90, 90, 96, 96, 101, 101, 103, 103, 103, 103, 106, 106, 106, 106, 110, 110, 111, 111, 114, 114, 114, 114, 115, 115, 116, 116, 118, 118, 122, 122, 123, 123, 124, 124, 129, 129, 129, 129, 134, 134, 136, 136, 139, 139, 143, 143, 154, 154, 155, 155, 155, 155, 157, 157, 162, 162, 163, 163, 167, 167, 170, 170, 184, 184, 186, 186, 188, 188, 190, 190, 191, 191, 196, 196, 208, 208]}, "dispersion_cm-1": {"(ζ, 0, 0)": {"ζ = 0": [0, 0, 0, 5, 53, 55, 59, 59, 60, 67, 67, 70, 76, 76, 77, 80, 80, 85, 90, 90, 90, 95, 96, 96, 96, 99, 99, 99, 102, 106, 110, 110, 111, 113, 116, 117, 117, 120, 122, 122, 122, 125, 125, 128, 128, 128, 128, 131, 133, 134, 134, 134, 141, 141, 143, 144, 144, 144, 149, 149, 152, 152, 153, 153, 155, 155, 155, 155, 157, 159, 161, 161, 161, 166, 168, 168, 169, 172, 185, 185, 191, 192, 194, 196, 209, 209, 231, 233, 234, 234], "ζ = 1/4*": [13, 15, 18, 35, 48, 50, 50, 63, 63, 65, 69, 69, 74, 76, 78, 79, 82, 86, 89, 91, 92, 93, 94, 96, 98, 99, 99, 100, 100, 105, 109, 110, 113, 114, 116, 117, 117, 119, 120, 120, 121, 122, 125, 126, 126, 128, 129, 130, 131, 135, 136, 139, 139, 140, 142, 143, 145, 148, 150, 150, 151, 152, 152, 152, 152, 155, 156, 157, 159, 160, 161, 161, 161, 163, 168, 168, 174, 175, 184, 184, 191, 192, 193, 194, 209, 209, 231, 232, 234, 234], "ζ = 1/2": [22, 22, 35, 35, 42, 42, 65, 65, 66, 66, 70, 70, 72, 72, 74, 74, 80, 80, 91, 91, 93, 93, 96, 96, 96, 96, 99, 99, 102, 102, 110, 110, 114, 114, 118, 118, 118, 118, 118, 118, 122, 122, 126, 126, 127, 127, 130, 130, 132, 132, 138, 138, 139, 139, 142, 142, 148, 148, 149, 149, 150, 150, 152, 152, 156, 156, 157, 157, 159, 159, 160, 160, 161, 161, 169, 169, 180, 180, 182, 182, 191, 191, 193, 193, 209, 209, 231, 231, 234, 234]}, "(ζ, ζ, 0)": {"ζ = 0": [0, 0, 0, 5, 53, 55, 59, 59, 60, 67, 67, 70, 76, 76, 77, 80, 80, 85, 90, 90, 90, 95, 96, 96, 96, 99, 99, 99, 102, 106, 110, 110, 111, 113, 116, 117, 117, 120, 122, 122, 122, 125, 125, 128, 128, 128, 128, 131, 133, 134, 134, 134, 141, 141, 143, 144, 144, 144, 149, 149, 152, 152, 153, 153, 155, 155, 155, 155, 157, 159, 161, 161, 161, 166, 168, 168, 169, 172, 185, 185, 191, 192, 194, 196, 209, 209, 231, 233, 234, 234], "ζ = 1/4*": [19, 21, 26, 44, 49, 52, 53, 53, 55, 62, 70, 71, 73, 79, 80, 81, 83, 86, 88, 91, 92, 93, 95, 96, 98, 98, 99, 102, 102, 103, 108, 113, 113, 114, 117, 117, 117, 118, 119, 119, 120, 121, 121, 124, 126, 127, 128, 129, 130, 136, 136, 138, 138, 140, 140, 145, 146, 146, 148, 148, 151, 152, 154, 155, 156, 156, 158, 159, 159, 160, 160, 160, 161, 162, 168, 172, 173, 178, 181, 186, 191, 191, 192, 194, 209, 209, 231, 232, 234, 234], "ζ = 1/2": [36, 36, 39, 39, 50, 50, 50, 50, 52, 52, 74, 74, 80, 80, 86, 86, 86, 86, 89, 89, 92, 92, 94, 94, 96, 96, 96, 96, 103, 103, 114, 114, 114, 114, 115, 115, 117, 117, 117, 117, 120, 120, 121, 121, 125, 125, 127, 127, 128, 128, 138, 138, 139, 139, 141, 141, 146, 146, 149, 149, 150, 150, 156, 156, 158, 158, 158, 158, 160, 160, 162, 162, 165, 165, 169, 169, 176, 176, 187, 187, 188, 188, 190, 190, 209, 209, 231, 231, 235, 235]}, "(0, 0, ζ)": {"ζ = 0": [0, 0, 0, 5, 53, 55, 59, 59, 60, 67, 67, 70, 76, 76, 77, 80, 80, 85, 90, 90, 90, 95, 96, 96, 96, 99, 99, 99, 102, 106, 110, 110, 111, 113, 116, 117, 117, 120, 122, 122, 122, 125, 125, 128, 128, 128, 128, 131, 133, 134, 134, 134, 141, 141, 143, 144, 144, 144, 149, 149, 152, 152, 153, 153, 155, 155, 155, 155, 157, 159, 161, 161, 161, 166, 168, 168, 169, 172, 185, 185, 191, 192, 194, 196, 209, 209, 231, 233, 234, 234], "ζ = 1/4*": [27, 27, 61, 62, 66, 66, 68, 72, 75, 76, 76, 76, 81, 81, 84, 86, 86, 89, 90, 90, 94, 96, 96, 98, 100, 101, 101, 104, 104, 108, 109, 109, 110, 110, 112, 115, 115, 115, 116, 120, 120, 122, 126, 128, 128, 130, 132, 133, 135, 135, 135, 136, 136, 137, 139, 139, 140, 145, 145, 147, 147, 149, 152, 152, 154, 155, 155, 156, 158, 158, 162, 162, 162, 168, 168, 171, 171, 175, 184, 184, 192, 192, 193, 195, 209, 209, 214, 217, 219, 219], "ζ = 1/2": [48, 48, 56, 56, 77, 77, 79, 79, 83, 83, 90, 90, 96, 96, 97, 97, 99, 99, 102, 102, 104, 104, 105, 105, 105, 105, 105, 105, 108, 108, 109, 109, 110, 110, 112, 112, 115, 115, 116, 116, 118, 118, 119, 119, 120, 120, 124, 124, 126, 126, 129, 129, 134, 134, 140, 140, 140, 140, 141, 141, 148, 148, 150, 150, 159, 159, 161, 161, 163, 163, 166, 166, 170, 170, 173, 173, 175, 175, 186, 186, 188, 188, 192, 192, 194, 194, 194, 194, 209, 209]}}, "density_of_states": {"bin_width_cm-1": 20, "percent_of_modes": [0, 1, 4, 8, 14, 19, 15, 15, 10, 8, 4, 2]}, "mean_frequency_cm-1": 129, "debye_temperature_of_the_mean_frequency_K": 247, "widest_gap_cm-1": 0, "zero_point_energy_meV_per_atom": 23.9, "vibrational_free_energy_meV_per_atom": {"50 K": 23, "100 K": 18, "200 K": -5, "298 K": -41, "600 K": -192, "1000 K": -453}, "vibrational_entropy_J_per_K_mol_atoms": {"50 K": 4.7, "100 K": 14.8, "200 K": 29.5, "298 K": 39.0, "600 K": 56.1, "1000 K": 68.7}, "isochoric_heat_capacity_J_per_K_mol_atoms": {"50 K": 9.8, "100 K": 18.7, "200 K": 23.1, "298 K": 24.1, "600 K": 24.7, "1000 K": 24.9}, "isochoric_specific_heat_at_298_K_J_per_g_K": 0.133, "mean_on_site_force_constant_N_per_m": {"Ta": 196}, "rms_displacement_along_one_axis_at_298_K_Å": null, "rms_displacement_along_one_axis_at_0_K_Å": null, "rms_displacement_by_axis_at_298_K_Å": null}, "measured": ["Measured on Ta (Im-3m): Debye temperature 256 K (polycrystal, calorimetric, T^3 term of normal-state heat capacity in 3 T).", "Measured on Ta (Im-3m): Debye temperature 240 K (calorimetric, limit at 0 K).", "Measured on Ta (Im-3m): Debye temperature 247 K.", "Measured on Ta (bcc, Im-3m): heat capacity 25.36 J/(mol K).", "Measured on Ta (Im-3m): heat capacity 25 J/(mol K) (293 K, listed as c_v).", "Measured on Ta (bcc, Im-3m): heat capacity 25.36 J/(mol K), or 25.36 J/(K·mol of atoms).", "Measured on Ta (Im-3m): standard entropy 41.5 J/(mol K) (298 K).", "Measured on Ta (Im-3m): standard entropy 9.9 cal/(mol K) (298 K).", "Measured on Ta (bcc, Im-3m): standard entropy 41.51 J/(mol K) (298 K)."], "structure": {"cell": {"a": 10.214, "c": 5.301}, "sites": [["Ta", "2a", 0, 0, 0], ["Ta", "4f", 0.3949, 0.3949, 0], ["Ta", "8i", 0.0675, 0.7392, 0], ["Ta", "8i", 0.1282, 0.4654, 0], ["Ta", "8j", 0.181, 0.181, 0.2508]], "relaxed_in": "r²SCAN", "starting_structure": "a calculated one from the Materials Project"}, "ground_state": {"method": "r²SCAN", "program": "dft", "energy_above_hull_meV_per_atom": 0, "magnetic_order": "none"}, "notes_on_the_results": {"notes": ["The mode of 5 cm⁻¹ at Γ is within the calculation's noise of zero, and so might be imaginary.", "The zone's boundary is listed only where a wave doubles the cell. The softest mode there moves the atoms mostly along c.", "The spectrum has no gap wider than 6 cm⁻¹.", "A mode at Γ or on the zone's boundary is too soft, beside the calculation's noise, to be sure of its frequency or that it's real, so the displacements are unsettled and may be far off, and the sums at 50 to 200 K are less sure than the rest."]}, "run_times": {"this_property": ["r²SCAN single point, 65 runs: from 18 s (30 atoms, 96 k-points) to 11 min (60 atoms, 48 k-points) on 16 vCPUs, summing to 3.6 h.", "phonopy, phonon spectrum and thermal properties from given force constants (30 atoms): 2 s on 4 vCPUs (Intel Xeon).", "phonopy, phonon density of states from given force constants (30 atoms): 2 s on 4 vCPUs (Intel Xeon).", "phonopy, phonon dispersion from given force constants (30 atoms): 1 s on 4 vCPUs (Intel Xeon).", "Together these used 57 vCPU-hours."]}}